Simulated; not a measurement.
{"formula": "Ca3Mg4", "space_group": "P6_3/m", "property": "electric field gradients and quadrupole couplings", "method": {"name": "r²SCAN", "program": "dft", "known_error": "In our tests on 74 crystals, 83 quadrupole couplings of various elements lay typically 10% from the measured ones, and within 25% four times in five, though small ones can be far off."}, "notes": ["The gradients are for atoms at rest. Vzz is the tensor's principal value of largest size. A coupling is the size of eQVzz/h, for the isotope's tabulated quadrupole moment Q (Stone, IAEA, INDC(NDS)-0833, 2021). A site's number counts its element's sites in the structure's order."], "caution": "Some of these results are doubtful; see the notes after them.", "values": {"sites": {"Ca": {"Vzz_1e21_V_per_m2": -1.04, "asymmetry": 0.43, "isotope": "43Ca", "quadrupole_coupling_size_MHz": 1.02, "highest_NQR_line_MHz": 0.215}, "Mg1": {"Vzz_1e21_V_per_m2": -0.24, "asymmetry": 0.0, "Vzz_axis": "along c", "isotope": "25Mg", "quadrupole_coupling_size_MHz": 1.16, "highest_NQR_line_MHz": 0.347}, "Mg2": {"Vzz_1e21_V_per_m2": 0.37, "asymmetry": 0.38, "Vzz_axis": "at right angles to c", "isotope": "25Mg", "quadrupole_coupling_size_MHz": 1.78, "highest_NQR_line_MHz": 0.518}}}, "structure": {"cell": {"a": 9.505, "c": 5.461}, "sites": [["Ca", "6h", 0.4503, 0.0918, 0.25], ["Mg", "2c", "1/3", "2/3", 0.25], ["Mg", "6h", 0.046, 0.8293, 0.25]], "relaxed_in": "r²SCAN", "starting_structure": "a calculated one from the Open Quantum Materials Database"}, "ground_state": {"method": "r²SCAN", "program": "dft", "energy_above_hull_meV_per_atom": 97, "magnetic_order": "none"}, "notes_on_the_results": {"notes": ["At Mg1, a coarser mesh of k-points changes the gradient by 7%.", "At Ca, a coarser mesh of k-points may change the gradient by up to a quarter, or by 0.04 × 10²¹ V/m² where it is small."]}, "run_times": {"this_property": ["r²SCAN single point with electric field gradients, 2 runs (14 atoms): 11 s (243 k-points) and 22 s (588 k-points) on 16 vCPUs (Intel Xeon)."]}}